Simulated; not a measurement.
{"formula": "NaPtCl5", "space_group": "C2/c", "property": "electric field gradients and quadrupole couplings", "method": {"name": "r²SCAN+rVV10", "program": "dft", "known_error": "In our tests on 74 crystals, 83 quadrupole couplings of various elements lay typically 10% from the measured ones, and within 25% four times in five, though small ones can be far off."}, "notes": ["The gradients are for atoms at rest. Vzz is the tensor's principal value of largest size. A coupling is the size of eQVzz/h, for the isotope's tabulated quadrupole moment Q (Stone, IAEA, INDC(NDS)-0833, 2021). A site's number counts its element's sites in the structure's order.", "Spin–orbit coupling is left out, which can move the gradients at and beside Pt. In our tests it moved some heavy elements' by next to nothing, and Bi's in Bi₂Se₃ by over half."], "caution": "Some of these results are doubtful; see the notes after them.", "values": {"sites": {"Na": {"Vzz_1e21_V_per_m2": -1.03, "asymmetry": 0.73, "isotope": "23Na", "quadrupole_coupling_size_MHz": 2.6, "highest_NQR_line_MHz": 1.41}, "Pt": {"Vzz_1e21_V_per_m2": null}, "Cl1": {"Vzz_1e21_V_per_m2": -28.3, "asymmetry": 0.86, "Vzz_axis": "at 90° to its shortest bond (to Pt)", "isotope": "35Cl", "quadrupole_coupling_size_MHz": 55.8, "highest_NQR_line_MHz": 31.2}, "Cl2": {"Vzz_1e21_V_per_m2": 29.5, "asymmetry": 0.16, "Vzz_axis": "towards a neighbouring Pt", "isotope": "35Cl", "quadrupole_coupling_size_MHz": 58.2, "highest_NQR_line_MHz": 29.2}, "Cl3": {"Vzz_1e21_V_per_m2": 28.8, "asymmetry": 0.04, "Vzz_axis": "towards a neighbouring Pt", "isotope": "35Cl", "quadrupole_coupling_size_MHz": 56.9, "highest_NQR_line_MHz": 28.4}}}, "structure": {"cell": {"a": 7.558, "b": 10.972, "c": 8.315, "beta": 109.03}, "sites": [["Na", "4e", 0, 0.3847, 0.25], ["Pt", "4a", 0, 0, 0], ["Cl", "4e", 0, 0.0964, 0.25], ["Cl", "8f", 0.1256, 0.1857, 0.6203], ["Cl", "8f", 0.197, 0.4264, 0.9518]], "relaxed_in": "r²SCAN+rVV10", "starting_structure": "a calculated one from the Alexandria database"}, "ground_state": {"method": "r²SCAN+rVV10", "program": "dft", "energy_above_hull_meV_per_atom": 59, "magnetic_order": "none"}, "notes_on_the_results": {"notes": ["In 10²¹ V/m², Vzz comes out as +22.2 (asymmetry 0.22) at Pt. That isn't given as a value, since it's what is left of large parts that cancel, on which our codes have disagreed.", "By Löwdin's projections, Cl1's p orbital along the axis of Vzz holds 1.99 electrons, and the two across it 1.59 each on average; Cl2's p orbital along the axis of Vzz holds 1.49 electrons, and the two across it 1.96 each on average; Cl3's p orbital along the axis of Vzz holds 1.50 electrons, and the two across it 1.97 each on average. These counts move charge from anions to cations, so they compare only between sites with like neighbours, and to about 0.03 electron. In our tests such counts followed large changes of a gradient, but not always those of about 10%.", "Where the asymmetry is near 1, Vzz's sign and axis say little.", "The remaining notes are on the crystal's structure and ground state.", "The crystal's relaxation moved far from the starting structure.", "The crystal's strongest bonds, judged by their lengths, formed layers before its relaxation, and now form a three-dimensional network.", "In our tests on compounds of Rh, Ir, Pd, Pt or Au with oxygen or a halogen, so narrow a gap in r²SCAN+rVV10 was typically 45 to 65% narrower than HSE06's, which may itself be too wide."]}, "run_times": {"this_property": ["r²SCAN+rVV10 single point with electric field gradients (14 atoms, 120 k-points): 14 s on 16 vCPUs (Intel Xeon).", "r²SCAN+rVV10 single point (14 atoms, 120 k-points): 5 s on 16 vCPUs (AMD EPYC).", "Together these used 5.1 vCPU-minutes."]}}